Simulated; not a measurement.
{"formula": "Na2AgBiBr6", "space_group": "R3", "property": "refractive index and optical absorption", "method": {"name": "r²SCAN+rVV10 by independent particles, moved to HSE06's gap, without excitons, local fields, phonons or spin–orbit coupling", "program": "dft", "known_error": "In our tests on 54 crystals with direct gaps over 1.2 eV, it missed the refractive index measured below the gap by 3% on average, while Abbe numbers were about a quarter too high, and absorption near the edge was often only half the measured."}, "notes": ["If p, d or f levels of Bi form a band edge, spin–orbit coupling mixes them, which can brighten a weak or forbidden transition, though not one that parity forbids.", "The onsets share the error of HSE06's gap. In our tests on 56 compounds of Tl, Pb or Bi, HSE06 without spin–orbit coupling missed the measured gap by 0.5 eV on average, and was usually too wide.", "Coordinates of k are in the reciprocal axes of the conventional cell.", "The remaining notes are on the crystal's structure and ground state.", "r²SCAN+rVV10 puts Cu's and Ag's filled d levels too high, so such a compound's gap is typically 1 to 2 eV too narrow, and can close.", "With spin–orbit coupling a gap in r²SCAN+rVV10 is usually too narrow, so it needn't be nearer the real one than the gap without."], "caution": "Some of these results are doubtful; see the notes after them.", "values": {"refractive_index_at_long_wavelengths": 2.08, "electronic_permittivity": 4.33, "refractive_index_at_589_nm": 2.19, "refractive_index_at_589_nm_by_polarisation": {"across c": 2.18, "along c": 2.21}, "birefringence_at_long_wavelengths": 0.017, "birefringence_at_589_nm": 0.024, "abbe_number": 13, "onset_of_direct_absorption_at_1_per_μm_eV": 3.77, "onset_above_band_gap_eV": 0.5, "onset_of_direct_absorption_at_10_per_μm_eV": 3.79, "direct_absorption_at_589_nm_per_μm": 0, "efficiency_of_an_ideal_solar_cell_0.5_μm_thick_by_direct_absorption_percent": 0.3}, "structure": {"cell": {"a": 7.255, "c": 19.633}, "sites": [["Na", "3a", 0, 0, 0], ["Na", "3a", 0, 0, 0.4941], ["Ag", "3a", 0, 0, 0.1945], ["Bi", "3a", 0, 0, 0.6874], ["Br", "9b", 0.0253, 0.6746, 0.2624], ["Br", "9b", 0.0343, 0.3482, 0.7654]], "relaxed_in": "r²SCAN+rVV10", "starting_structure": "a calculated one from the Alexandria database"}, "ground_state": {"method": "r²SCAN+rVV10", "program": "dft", "energy_above_hull_meV_per_atom": 15, "magnetic_order": "none"}, "notes_on_the_results": {"notes": ["Every transition is moved up by 0.64 eV, which makes the least direct gap 3.77 eV, as in HSE06. The band gap in HSE06 is 3.27 eV, and without phonons nothing is absorbed between the two.", "The transition across r²SCAN+rVV10's least direct gap, at a point near k = (0.62, −0.31, 0.66), is weak: its Kane energy 2|p|²/m is 0.91 eV, as a mean over polarisations (0.73 across c and 1.3 along c). The first transition at that point whose mean Kane energy is 1 eV or more lies 0.72 eV higher. But absorption is strong just above that gap, so the transition across the least direct gap doesn't describe the edge.", "Up to 11 eV, the mean ε₂, smoothed by 0.1 eV, has peaks of 7.2 at 4.3 eV, 5.9 at 5.3 eV and 4.6 at 9.7 eV.", "Spin–orbit coupling, which is left out, narrows the least direct gap by 1.00 eV, and may move the onsets by as much. A solar cell's efficiency could be far from this one."]}, "run_times": {"this_property": ["HSE06 single point with band energies (10 atoms, 50 k-points, bands at 3 k-points): 20 s on 16 vCPUs (AMD EPYC).", "r²SCAN+rVV10 single point with independent-particle optics (10 atoms, 4×4×4 k-mesh, 100 bands, k·p interpolation between the k-points): 77 s on 4 vCPUs (Intel Xeon).", "r²SCAN+rVV10 single point with independent-particle optics (10 atoms, 4×4×4 k-mesh, 1 k-point for the optics, 23 empty bands): 72 s on 4 vCPUs (Intel Xeon).", "Together these used 15 vCPU-minutes."]}}